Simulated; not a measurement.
{"formula": "Ta4AlC3", "space_group": "P6_3/mmc", "property": "surface energy and work function", "of": {"face": "(1 0 -1 1)", "terminations": ["C (out of TaC), with C at 0.61 Å, C at 0.76 Å, Ta at 1.03 Å, Ta (out of TaC) at 1.20 Å and Ta at 1.53 Å beneath it as cut", "C (out of TaC), with C at 0.77 Å, Ta at 1.03 Å, Ta (out of TaC) at 1.20 Å and Ta at 1.53 Å beneath it as cut"]}, "method": {"name": "r²SCAN on a slab", "program": "dft", "known_error": "In our r²SCAN tests, work functions were 0.2 eV too low on average and up to 0.7 (37 faces of 16 crystals), and five elements' mean surface energies within 21% of measurement; compounds' are untested."}, "notes": ["The surface stress is rough: in our test on one face of a metal, it went from 0.8 to 1.9 N/m with the mesh and the thickness.", "The cut isn't flat, but goes round some atoms.", "The cut breaks 30.3 Ta–Ta (3.06 to 3.22 Å), 22.4 Ta–C (2.16 to 2.24 Å), 5.3 Al–Al (3.13 Å) and 5.3 Ta–Al (2.87 Å) bonds per nm², for the two new faces together.", "The slab's two sides differ, so its energy and stress are their means, and any pair of numbers is in the order of the terminations.", "The slab is bare and stoichiometric. A learned potential (PET-OMat) chose its cut and starting positions, from which r²SCAN relaxed it, with its middle held. A reconstruction may have been missed, and no other thickness was tried.", "The values leave out spin–orbit coupling."], "caution": "The crystal's structure or ground state is in some doubt; see the notes after the results.", "structure": {"cell": {"a": 3.125, "c": 24.168}, "sites": [["Ta", "4e", 0, 0, 0.1574], ["Ta", "4f", "1/3", "2/3", 0.0553], ["Al", "2c", "1/3", "2/3", 0.25], ["C", "2a", 0, 0, 0], ["C", "4f", "1/3", "2/3", 0.6079]], "relaxed_in": "r²SCAN", "starting_structure": "a measured one from the Crystallography Open Database", "slab": {"atoms": 64, "thickness_A": 10.8, "surface_cell": {"a": 3.13, "b": 24.37, "gamma": 86.3}}}, "values": {"mean_surface_energy_J_per_m2": 3.04, "work_function_eV": [5.07, 4.7], "mean_tensile_surface_stress_averaged_over_directions_N_per_m": 1.7, "outer_atoms_move_out_from_slab_middle_A": [{"C": -0.21}, {"C": -0.22}]}, "ground_state": {"method": "r²SCAN", "program": "dft", "energy_above_hull_meV_per_atom": 4, "magnetic_order": "none"}, "notes_on_the_results": {"notes": ["Another cut of this face gives 3.11 J/m², as the mean of its two sides.", "The remaining notes are on the crystal's structure and ground state.", "Learned potentials relaxed some other structures of this formula and put them higher, and DFT didn't calculate them, so one may still be lower."]}, "run_times": {"this_property": ["The learned potential PET-OMat, first guess at the structure, which DFT may not use (16 atoms): 13 s on 4 vCPUs (AMD EPYC).", "The learned potential PET-OMat, screening and relaxations of candidate slabs, 4 runs: from 40 s (at most 112 atoms, 1 face) to 1.8 min (at most 112 atoms, 11 faces) on 16 vCPUs, summing to 5.2 min.", "r²SCAN relaxation in a fixed cell, 4 runs (cell with vacuum): from 17 s (16 atoms, 144 k-points, 5 steps) to 28 min (64 atoms, 24 k-points, 6 steps) on 16 vCPUs (AMD EPYC), summing to 59 min.", "r²SCAN single point, 7 runs: from 4 s (16 atoms, 972 k-points) to 9.7 min (64 atoms, 54 k-points, cell with vacuum) on 16 vCPUs (AMD EPYC), summing to 16 min.", "Together these used 21 vCPU-hours.", "These runs were for 4 cuts of its faces together."]}}